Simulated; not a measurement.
{"material": "amorphous Si₃₆Se₃₃Te₃₁", "family": "selector and phase-change alloys", "design": {"base": "Te", "second": "Si", "second_percent": 36, "third": "Se", "third_percent": 33, "fourth": null, "fourth_percent": 0}, "nominal_atomic_percent": {"Se": 33.0, "Si": 36.0, "Te": 31.0}, "method": "A learned potential (a NEP) cooled 6 melts of about 100 atoms (starting temperature 1200 K) at 0.7 K/ps, under 0.3 GPa, and another, PET-MAD, annealed them. r²SCAN+rVV10 then relaxed each glass's atoms and volume at 0 K. The melts were cooled under a load, which was chosen to bring six trial glasses near their measured densities. So fast a quench leaves more disorder than a real glass has, and the composition may really crystallise or unmix. VASP then calculated the cells in r²SCAN+rVV10 at one k-point, without spin. A cell counts as relaxed if no force is over 0.15 eV/Å. A learned potential proposes how the ions follow a strain or a field, and directions in which it slides are pinned. That can leave one cell's modulus a fifth too high. The moduli are Voigt's averages, an upper bound. Neighbours are counted within 0.4 Å of the sum of their covalent radii but not across four-membered rings, and their means are over the atoms. The mean bond length averages each kind of bond's median. The formation energy is from the elements' crystals and molecules, whose runs had their own cutoff and k-meshes, with no correction. The electrons' responses are plain r²SCAN's. The spectrum is of independent electrons on a finer mesh, with the empty bands raised by HSE06's shift. Tauc's line is fitted where α is 100,000 to 400,000 per cm. The index is at 1550 nm, from that spectrum alone. The index leaves out the defects' absorption, below the Tauc gap or under 0.25 eV in r²SCAN. A nearly gapless cell's index can be a fifth from the others'.", "check_against_measurements": {"summary": "Against measurements on chalcogenide films and glasses, this method's mean error, and its root-mean-square error in a change, were: density 3% low and 4% (32 cases, and 1 with no value); Young's modulus 14% low and 20% (32 cases); index 7% high and 11% (18 cases); dielectric constant κ 4% high and 24% (8 cases, and 2 with no value); Tauc gap 22% low and 29% (27 cases). Over amorphous materials of all sorts, they were 1% high and 2% for 50 bond lengths, and 1% high and 13% for 53 coordination numbers. Between like materials the Tauc gap did no better than predicting no change. There were too few cases to judge dielectric constant κ. No formation energy or thermal conductivity was compared.", "properties": {"density": {"bar": "met", "least_change_taken_as_resolved": "10%"}, "Young's modulus": {"bar": "missed, with an error in a change of 20%, against a bar of 13% and 44% for predicting no change", "least_change_taken_as_resolved": "22%"}, "refractive index": {"bar": "missed, with an error in a change of 11%, against a bar of 3.5% and 22% for predicting no change", "least_change_taken_as_resolved": "13%"}, "mean bond length": {"bar": "missed, with an error in a change of 2.7% among films, against a bar of 2% and 22% for predicting no change", "least_change_taken_as_resolved": "4%"}, "mean coordination number": {"bar": "missed, with an error in a change of 13% (15% among films), against a bar of 10% and 69% for predicting no change", "least_change_taken_as_resolved": "17%"}}, "failed": {"Tauc gap, between like materials": "an error in a change of 29%, against a bar of 9% and 24% for predicting no change"}}, "remarks": ["Tauc's line is fitted to the cells' mean r²SCAN spectrum of independent electrons, raised by that much, where α is 100,000 to 400,000 cm⁻¹."], "density_g_per_cm3": {"mean": 3.788, "standard_error": 0.034, "cells": 6}, "youngs_modulus_gpa": {"mean": 16.2, "standard_error": 1.448, "cells": 6}, "refractive_index": {"mean": 2.471, "standard_error": 0.042, "cells": 4}, "static_dielectric_constant": {"mean": 7.971, "standard_error": 0.581, "cells": 4}, "tauc_gap_ev": {"mean": 1.678, "standard_error": 0.08, "cells": 4}, "mean_coordination": {"mean": 2.737, "standard_error": 0.008, "cells": 6}, "mean_bond_length_angstrom": {"mean": 2.409, "standard_error": 0.003, "cells": 6}, "formation_energy_ev_per_atom": {"mean": -0.18, "standard_error": 0.003, "cells": 6}, "reuss_lower_bound_on_youngs_modulus_gpa": 13.867, "neighbours": {"Se": {"Si": {"number": 1.97, "median_distance_angstrom": 2.296}, "Te": {"number": 0.03, "median_distance_angstrom": 2.6}}, "Si": {"Se": {"number": 1.806, "median_distance_angstrom": 2.296}, "Si": {"number": 0.731, "median_distance_angstrom": 2.354}, "Te": {"number": 1.468, "median_distance_angstrom": 2.524}}, "Te": {"Se": {"number": 0.032, "median_distance_angstrom": 2.6}, "Si": {"number": 1.704, "median_distance_angstrom": 2.524}, "Te": {"number": 0.312, "median_distance_angstrom": 2.796}}}, "spectrum": {"note": "Near and below the gap it includes the defect states that so fast a quench leaves.", "photon_energy_ev": [0.7, 1.2, 1.7, 2.2, 2.7, 3.2, 3.7, 4.2, 4.7], "epsilon_2": [0.178, 0.057, 0.472, 1.307, 2.57, 4.135, 5.297, 6.045, 7.003]}, "notes_on_the_results": {"remarks": ["HSE06's highest filled and lowest empty levels at Γ, which may be a defect's, lie 1.32, 0.71, 1.48, 1.74 eV apart in the cells. It puts the six levels on each side of the gap 0.48 eV further apart, on average, than r²SCAN does.", "The cells' own indices are 2.451, 2.528, 2.541, 2.358, and those cells' mean density is 3.750 g/cm³."]}, "run_times": ["melt and quench on a learned NEP in LAMMPS, and an anneal on PET-MAD-S 1.6, 6 runs (100 atoms): 916 to 1,300 s each on 4 vCPUs (AMD EPYC).", "r²SCAN+rVV10 relaxation in VASP, 6 runs (100 atoms): 611 to 2,342 s each on 16 vCPUs (AMD EPYC, Intel Xeon).", "r²SCAN response to a field in VASP, 4 runs (100 atoms): 1,673 to 2,777 s each on 16 vCPUs (AMD EPYC, Intel Xeon).", "r²SCAN+rVV10 force constants in VASP, 4 runs (100 atoms): 589 to 992 s each on 16 vCPUs (AMD EPYC, Intel Xeon).", "r²SCAN+rVV10 elastic constants in VASP, 6 runs (100 atoms): 1,105 to 2,338 s each on 16 vCPUs (AMD EPYC, Intel Xeon).", "HSE06 levels in VASP, 4 runs (100 atoms): 146 to 283 s each on 16 vCPUs (AMD EPYC).", "r²SCAN optical spectrum in VASP, 4 runs (100 atoms): 564 to 742 s each on 16 vCPUs (AMD EPYC, Intel Xeon)."]}